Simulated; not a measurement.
{"formula": "Sc8FeSn2", "space_group": "Immm", "property": "Bader charges", "method": {"name": "r²SCAN, with Bader's analysis of the density", "program": "our DFT code", "known_error": "In our tests on over 100 crystals, our DFT code's and VASP's mean charges of an element differed by 0.01 e in the median, and by about 0.3 e at most, in perchlorates, where our DFT code's match a calculation with all the electrons."}, "notes": ["Sites are numbered by element in the order of the structure's list, and are given only where an element's atoms differ by 0.05 e or more.", "A Bader charge is not an oxidation state: in a salt it's usually smaller, and in an alloy it also counts how the atoms share the space.", "Our own script averages the atoms' charges, and gives any maximum of the density on a bond between two like atoms of a non-metal or metalloid to those atoms.", "Electrons between the atoms, as in an electride, count as an atom's unless the density has a maximum there.", "The values leave out spin–orbit coupling.", "The remaining notes are on the crystal's structure and ground state.", "r²SCAN puts the magnetic metals Cr, Fe and Co too low in energy beside many of their compounds, so one that has been made can seem unstable, most of all where that element is among its competing phases.", "r²SCAN can give a metal moments that are too large, or that the real one lacks, and can choose the wrong order."], "values": {"mean_charges_e": {"Sc": 1.09, "Fe": -3.47, "Sn": -2.61}, "charges_of_unlike_sites_e": {"Sc1": 1.11, "Sc2": 1.06, "Sc3": 1.09}, "mean_basin_volumes_Å3": {"Sc": 15.1, "Fe": 36.6, "Sn": 42.1}}, "structure": {"cell": {"a": 5.085, "b": 6.48, "c": 14.668}, "sites": [["Sc", "4g", 0, 0.2446, 0], ["Sc", "4i", 0, 0, 0.1881], ["Sc", "8l", 0, 0.2419, 0.3753], ["Fe", "2b", 0, 0.5, 0.5], ["Sn", "4j", 0.5, 0, 0.3142]], "relaxed_in": "r²SCAN", "starting_structure": "a calculated one from the Alexandria database"}, "ground_state": {"method": "r²SCAN", "program": "our DFT code", "energy_above_hull_meV_per_atom": 65, "magnetic_order": "ferrimagnetic"}, "run_times": {"this_property": ["Our DFT code, r²SCAN single point with Bader charges (11 atoms, 480 k-points, spin-polarised): 44 s on 16 vCPUs (AMD EPYC)."]}}